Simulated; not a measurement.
{"formula": "LaYAu2", "space_group": "P4/mmm", "property": "relaxed structure and formation energy", "method": {"name": "r²SCAN", "program": "our DFT code", "known_error": "On alloys and other crystals with few anions or none in our tests, it missed measured formation enthalpies by 0.05 eV per atom and volumes by 1.5% on average. Its competing phases and elements may have used any of our builds. Put on one zero, their energies agreed within 0.13 meV per atom in nine of ten, but about one magnetic run in fifty ended in another state."}, "notes": ["A learned potential took the relaxation's first steps, and DFT finished it. No distortion of lower symmetry was looked for, except any that an order of spins or orbitals brings, so the crystal may be unstable against one.", "The values with spin–orbit coupling rest on a further run, with no atom moved. All the others leave it out. In our tests on six compounds, our DFT code and VASP differed by 0.01 eV per atom on average in the coupling's effect on the formation energy.", "The hull is built from a list of measured and predicted phases of these elements, in the same method. Most of those were relaxed by a learned potential and then loosely by DFT, which in a few left the potential's cell as it was.", "In our tests the cohesive energies of 22 transition metals missed by 0.4 eV per atom on average, and a compound carries its elements' errors in proportion.", "The states at the Fermi level are averaged over about 0.1 eV.", "The formation energy is relative to double hcp La, hcp Y (ferromagnetic in r²SCAN, unlike the real metal; the moments lower that metal by about 40 meV per Y atom) and fcc Au."], "structure": {"cell": {"a": 3.639, "c": 7.487}, "sites": [["La", "1a", 0, 0, 0], ["Y", "1b", 0, 0, 0.5], ["Au", "2h", 0.5, 0.5, 0.2784]], "relaxed_in": "r²SCAN", "before_relaxation": {"source": "a calculated one from the Alexandria database", "space_group": "P4/mmm", "cell": {"a": 3.66, "c": 7.515}, "sites": [["La", "1a", 0, 0, 0], ["Y", "1b", 0, 0, 0.5], ["Au", "2h", 0.5, 0.5, 0.275]]}}, "values": {"formation_energy_eV_per_atom": -0.876, "energy_above_hull_meV_per_atom": 52, "cohesive_energy_eV_per_atom": 4.6, "band_gap_eV": 0.0, "states_at_fermi_level_per_eV_per_atom": 0.65, "unenhanced_sommerfeld_coefficient_mJ_per_K2_per_mol_of_atoms": 1.52, "density_g_per_cm3": 10.41, "volume_Å3_per_atom": 24.79, "magnetic_order": "none", "formation_energy_with_spin_orbit_eV_per_atom": -0.903, "band_gap_with_spin_orbit_eV": 0.0, "states_at_fermi_level_with_spin_orbit_per_eV_per_atom": 0.6, "dimensions_of_bonding": 3, "is_polar": false, "nearest_neighbours_Å": {"Y–Au": 3.06, "La–Au": 3.31}, "neighbours": {"La": "8 Au at 3.31 Å, 4 La at 3.64 Å and 2 Y at 3.74 Å", "Y": "8 Au at 3.06 Å, 4 Y at 3.64 Å and 2 La at 3.74 Å", "Au": "4 Y at 3.06 Å, 4 La at 3.31 Å and 1 Au at 3.32 Å"}, "lowest_mixture_of_other_formulas": [{"formula": "LaAu", "space_group": "Cmcm", "share_of_atoms": 0.5, "formation_energy_eV_per_atom": -0.9, "structure_is_from": "the Materials Project"}, {"formula": "YAu", "space_group": "Cmcm", "share_of_atoms": 0.5, "formation_energy_eV_per_atom": -0.957, "structure_is_from": "the Materials Project"}], "energy_above_that_mixture_meV_per_atom": 52}, "notes_on_the_results": {"notes": ["Another structure of this formula, one from OQMD in space group Amm2, lies 32 meV per atom below the crystal. That structure has a formation energy of −0.908 eV per atom and 25.8 Å³ per atom, and is listed with 4 atoms in its primitive cell. On its own mesh of k-points, that structure's gap is zero in r²SCAN.", "No lower state came from starting with parallel or opposed spins."]}, "run_times": {"relaxation_and_ground_state": ["The learned potential PET-MAD, first guess at the structure, which DFT may not use (4 atoms): 13 s on 4 vCPUs (AMD EPYC).", "Our DFT code, r²SCAN single point, 12 runs: from 6 s (4 atoms, 400 k-points, light settings) to 38 s (8 atoms, 196 k-points, spin-polarised, light settings) on 4 vCPUs, summing to 2.8 min.", "Our DFT code, r²SCAN relaxation (4 atoms, 384 k-points, 6 steps): 21 s on 4 vCPUs (Intel Xeon).", "Our DFT code, r²SCAN relaxation (4 atoms, 2,028 k-points, 5 steps): 14 s on 16 vCPUs (Intel Xeon).", "Our DFT code, r²SCAN single point with band energies (4 atoms, 432 k-points, bands at 205 k-points): 11 s on 4 vCPUs (Intel Xeon).", "Our DFT code, r²SCAN single point with density of states (4 atoms, 1,600 k-points): 36 s on 4 vCPUs (Intel Xeon).", "Our DFT code, r²SCAN+SOC single point with density of states (4 atoms, 1,600 k-points): 24 s on 16 vCPUs (Intel Xeon).", "Together these used 27 vCPU-minutes."]}}